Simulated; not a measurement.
{"formula": "MgHgO2", "space_group": "R-3m", "property": "point defect", "of": {"defect": "Mg on Hg's site"}, "method": {"name": "HSE06 supercell at one k-point, with the atoms held where r²SCAN left them after a search in PBEsol, and corrected for its size", "program": "VASP 6.6.1, with our DFT code for the band gap and the permittivities, and pydefect 0.10.1 for the correction", "known_error": "This sort of defect wasn't checked systematically, but donors' levels deeper than 0.1 eV were 0.3 eV from measured ones on average, and anion vacancies' 0.5 eV; it binds localised holes less deeply than our study in r²SCAN, by up to 2 eV in the widest gaps."}, "notes": ["Charges from +2 to −2 were calculated, in a supercell of 64 atoms whose images lie 9.5 Å apart. There, at one mean-value k-point, away from Γ, VASP relaxed 13 defect structures with PBEsol, and then, with r²SCAN, the best at each charge that the defect held. A relaxation stops, often at its first step in the second functional, once it is predicted to gain under 4 meV more in the first or 8 meV in the second, and that gain is counted. One that runs out of steps may have up to 50 meV left. The size correction (after Kumagai and Oba) uses a static permittivity of 7.3 to 9.9 by axis.", "An electron that might trap itself beside it wasn't sought. Only the nearest neighbours are listed, so longer bonds may be left out.", "The remaining notes are on the crystal's structure and ground state.", "The gap in r²SCAN is typically 20 to 30% too narrow, by our tests.", "With spin–orbit coupling a gap in r²SCAN is usually too narrow, so it needn't be nearer the real one than the gap without."], "caution": "Some of these results are doubtful; see the notes after them.", "structure": {"cell": {"a": 3.199, "c": 18.042}, "sites": [["Mg", "3a", 0, 0, 0], ["Hg", "3b", 0, 0, 0.5], ["O", "6c", 0, 0, 0.3905]], "relaxed_in": "r²SCAN", "starting_structure": "a calculated one, made by putting other elements into a structure from the Materials Project or the Crystallography Open Database and relaxing it with the learned potential PET-OMat"}, "values": {"host_band_gap_eV": 3.21, "stable_charges": [0], "transition_levels": []}, "ground_state": {"method": "r²SCAN", "program": "our DFT code", "energy_above_hull_meV_per_atom": 0, "magnetic_order": "none"}, "notes_on_the_results": {"notes": ["VASP then ran HSE06 on three of the defect's structures and on the perfect cell, with the atoms held. Those are the states that were stable in r²SCAN or might become so, and the hybrid hasn't tested any other charge. The valence-band top is the perfect cell's highest level, moved by r²SCAN's step from its k-point to the true top, and the gap of 3.2 eV is HSE06's by our DFT code. These values leave out spin–orbit coupling, which narrows the ground state's gap by 0.13 eV.", "The defect is neutral at every Fermi level, with no level found in the gap. No positive state was found to be stable in the gap (though the crossing (+1/0) lies only 0.09 eV inside the valence band). No negative state was found to be stable in the gap (though the crossing (0/−1) lies only 0.17 eV inside the conduction band).", "Counting from the valence-band top, the study from r²SCAN's energies, in the same gap, has (+1/0) at 0.10 eV. That study's energy at a charge of +1 isn't plain r²SCAN's, whose self-interaction tends to spread a carrier. The trapped hole's energy is taken from its orbital, as calculated in the same structure without that carrier.", "At a charge of 0, it has 2 O at 1.86 Å, where Hg had 2 O at 1.98 Å.", "HSE06 often makes so wide a gap too narrow, by a few tenths of an eV or, in the widest, by over 2 eV, so levels may lie further from one edge or both than is given, and one just inside the true gap may be missed."]}, "run_times": {"this_property": ["Our DFT code, r²SCAN single point (4 atoms, 196 k-points): 3 s on 4 vCPUs (AMD EPYC 9R45).", "Our DFT code, HSE06 single point with band energies (4 atoms, 196 k-points, bands at 3 k-points): 15 s on 16 vCPUs (Intel Xeon).", "Our DFT code, r²SCAN single point with band energies (4 atoms, 432 k-points, bands at 4 k-points): 4 s on 4 vCPUs (Intel Xeon 6975P-C).", "Our DFT code, r²SCAN DFPT Γ-point phonons, permittivity and Born charges with their ground state (4 atoms, 338 k-points, further k-points of its own for the field's response): 25 s on 4 vCPUs (Intel Xeon 6975P-C).", "pydefect, finite-size charge corrections, 18 runs: 2 to 6 s each on 4 vCPUs (AMD EPYC), summing to 55 s.", "Its runs, timed or not, include those on the perfect crystal, and the semilocal search for the defect's structures."]}}